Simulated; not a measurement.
{"formula": "Sr3Pd4Si2", "space_group": "C2/m", "property": "electric field gradients and quadrupole couplings", "method": {"name": "r²SCAN", "program": "our DFT code", "known_error": "In our tests on 74 crystals, 83 quadrupole couplings of various elements lay typically 10% from the measured ones, and within 25% four times in five, though small ones can be far off."}, "notes": ["The gradients are for atoms at rest. Vzz is the tensor's principal value of largest size. A coupling is the size of eQVzz/h, for the isotope's tabulated quadrupole moment Q (Stone, IAEA, INDC(NDS)-0833, 2021). A site's number counts its element's sites in the structure's order."], "caution": "Some of these results are doubtful; see the notes after them.", "structure": {"cell": {"a": 11.571, "b": 4.318, "c": 8.921, "beta": 111.26}, "sites": [["Sr", "2a", 0, 0, 0], ["Sr", "4i", 0.3818, 0, 0.3054], ["Pd", "4i", 0.166, 0, 0.4302], ["Pd", "4i", 0.2805, 0, 0.9222], ["Si", "4i", 0.3378, 0, 0.6907]], "relaxed_in": "r²SCAN", "starting_structure": "a calculated one from the Alexandria database"}, "values": {"sites": {"Sr1": {"Vzz_1e21_V_per_m2": -4.68, "asymmetry": 0.83, "isotope": "87Sr", "quadrupole_coupling_size_MHz": 34.5, "highest_NQR_line_MHz": 5.42}, "Sr2": {"Vzz_1e21_V_per_m2": -4.24, "asymmetry": 0.77, "isotope": "87Sr", "quadrupole_coupling_size_MHz": 31.3, "highest_NQR_line_MHz": 4.96}, "Pd1": {"Vzz_1e21_V_per_m2": 9.13, "asymmetry": 0.82, "Vzz_axis": "at 68° to its shortest bond (to Si)", "isotope": "105Pd", "quadrupole_coupling_size_MHz": 146, "highest_NQR_line_MHz": 39.7}, "Pd2": {"Vzz_1e21_V_per_m2": 10.6, "asymmetry": 0.53, "Vzz_axis": "at 82° to its shortest bond (to Si)", "isotope": "105Pd", "quadrupole_coupling_size_MHz": 168, "highest_NQR_line_MHz": 48.2}, "Si": {"Vzz_1e21_V_per_m2": 2.28, "asymmetry": 0.29}}}, "ground_state": {"method": "r²SCAN", "program": "our DFT code", "energy_above_hull_meV_per_atom": 34, "magnetic_order": "none"}, "notes_on_the_results": {"notes": ["By Löwdin's projections, Pd1's d orbitals hold 9.29 electrons, and dxy + dx²−y² − (dxz + dyz)/2 − dz² is −0.17, with z along the axis of Vzz; Pd2's d orbitals hold 9.40 electrons, and dxy + dx²−y² − (dxz + dyz)/2 − dz² is −0.07, with z along the axis of Vzz. These counts move charge from anions to cations, so they compare only between sites with like neighbours, and to about 0.03 electron. A positive imbalance makes Vzz more positive, but uneven p orbitals, which aren't counted, often outweigh it.", "The gradient at Pd1 and Pd2 is what is left of large parts that cancel. In our repeats of gradients over 0.3 × 10²¹ V/m² that passed our other checks, our DFT code's and VASP's sizes differed by over a quarter at 3 of 36 sites of Pd and 12 of 55 of Pt.", "At Sr1, Sr2 and Si, a coarser mesh of k-points may change the gradient by up to a quarter, or by 0.04 × 10²¹ V/m² where it is small.", "Where the asymmetry is near 1, Vzz's sign and axis say little."]}, "run_times": {"this_property": ["Our DFT code, r²SCAN single point with electric field gradients, 2 runs (9 atoms): 15 s (972 k-points) and 32 s (1,920 k-points) on 16 vCPUs (AMD EPYC).", "Our DFT code, r²SCAN single point (9 atoms, 480 k-points): 14 s on 16 vCPUs (AMD EPYC).", "Together these used 16 vCPU-minutes."]}}